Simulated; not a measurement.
{"formula": "BaNiGe3", "space_group": "Cmcm", "property": "relaxed structure and formation energy", "method": {"name": "r²SCAN", "program": "dft", "known_error": "On alloys and other crystals with few anions or none in our tests, it missed measured formation enthalpies by 0.05 eV per atom and volumes by 1.5% on average. Its competing phases and elements may have used any of our builds. Put on one zero, their energies agreed within 0.13 meV per atom in nine of ten, but about one magnetic run in fifty ended in another state."}, "notes": ["A learned potential took the relaxation's first steps, and DFT finished it. No distortion of lower symmetry was looked for, except any that an order of spins or orbitals brings, so the crystal may be unstable against one.", "The hull is built from a list of measured and predicted phases of these elements, in the same method. Most of those were relaxed by a learned potential and then loosely by DFT, which in a few left the potential's cell as it was.", "In our tests the cohesive energies of 22 transition metals missed by 0.4 eV per atom on average, and a compound carries its elements' errors in proportion.", "The states at the Fermi level are averaged over about 0.1 eV.", "A label such as Ge1 counts that element's sites, in the structure's order.", "The formation energy is relative to bcc Ba, ferromagnetic fcc Ni and diamond Ge."], "structure": {"cell": {"a": 6.402, "b": 10.009, "c": 6.392}, "sites": [["Ba", "4c", 0, 0.2347, 0.25], ["Ni", "4c", 0, 0.614, 0.25], ["Ge", "4c", 0, 0.861, 0.25], ["Ge", "8e", 0.2818, 0, 0]], "relaxed_in": "r²SCAN", "before_relaxation": {"source": "a calculated one from the Alexandria database", "space_group": "Cmcm", "cell": {"a": 6.462, "b": 10.093, "c": 6.457}, "sites": [["Ba", "4c", 0, 0.2354, 0.25], ["Ni", "4c", 0, 0.6145, 0.25], ["Ge", "4c", 0, 0.8599, 0.25], ["Ge", "8e", 0.2805, 0, 0]]}}, "values": {"formation_energy_eV_per_atom": -0.441, "energy_above_hull_meV_per_atom": 43, "cohesive_energy_eV_per_atom": 4.11, "band_gap_eV": 0.0, "states_at_fermi_level_per_eV_per_atom": 0.42, "unenhanced_sommerfeld_coefficient_mJ_per_K2_per_mol_of_atoms": 0.98, "density_g_per_cm3": 6.71, "volume_Å3_per_atom": 20.48, "magnetic_order": "none", "dimensions_of_bonding": 3, "is_polar": false, "nearest_neighbours_Å": {"Ni–Ge": 2.41, "Ba–Ge": 3.34}, "neighbours": {"Ba": "13 Ge at 3.34 to 3.74 Å and 4 Ni (2 at 3.42 and 2 at 3.54 Å)", "Ni": "5 Ge (4 at 2.41 and 1 at 2.47 Å) and 4 Ba (2 at 3.42 and 2 at 3.54 Å)", "Ge1": "1 Ni at 2.47 Å, 4 Ge at 2.78 Å and 5 Ba (2 at 3.34, 2 at 3.44 and 1 at 3.74 Å)", "Ge2": "2 Ni at 2.41 Å (109° apart), 3 Ge (2 at 2.78 and 1 at 2.79 Å) and 4 Ba (2 at 3.37 and 2 at 3.40 Å) [2 more Ge at 3.20 Å]"}, "shortest_distances_of_other_pairs_Å": {"Ni–Ni": 3.93}, "lowest_mixture_of_other_formulas": [{"formula": "BaGe2", "space_group": "Pnma", "share_of_atoms": 0.6, "formation_energy_eV_per_atom": -0.631, "structure_is_from": "the Materials Project"}, {"formula": "NiGe", "space_group": "Pnma", "share_of_atoms": 0.4, "formation_energy_eV_per_atom": -0.263, "structure_is_from": "the Materials Project"}], "energy_above_that_mixture_meV_per_atom": 43}, "notes_on_the_results": {"notes": ["Another structure of this formula, one built by analogy with a form of BaPdGe₃, in space group I4mm, lies 1 meV per atom below the crystal, which counts as a tie, and has nearly the same volume.", "No lower state came from starting with parallel or opposed spins."]}, "run_times": {"relaxation_and_ground_state": ["The learned potential PET-OMat, first guess at the structure, which DFT may not use (10 atoms): 8 s on 4 vCPUs (Intel Xeon).", "r²SCAN single point, 8 runs (10 atoms): from 12 s (180 k-points, light settings) to 31 s (180 k-points, spin-polarised, light settings) on 4 vCPUs (AMD EPYC), summing to 2.6 min.", "r²SCAN single point, 4 runs (20 atoms, spin-polarised, light settings): from 12 s (90 k-points) to 31 s (108 k-points) on 16 vCPUs (AMD EPYC), summing to 74 s.", "r²SCAN relaxation, 2 runs (10 atoms, 6 steps): 13 s (192 k-points) and 17 s (432 k-points) on 16 vCPUs (AMD EPYC).", "r²SCAN single point with band energies (10 atoms, 240 k-points, bands at 179 k-points): 15 s on 16 vCPUs (AMD EPYC).", "Together these used 43 vCPU-minutes."]}}